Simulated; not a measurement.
{"formula": "MgGa2SiN4", "space_group": "I-42m", "property": "point defect", "of": {"defect": "N vacancy"}, "method": {"name": "r²SCAN supercell at one k-point, searched from several starting structures in PBEsol, corrected for its size, and set against HSE06's band edges", "program": "VASP 6.6.1, with our DFT code for the band edges and the permittivity, and pydefect 0.10.1 for the correction", "known_error": "Seven anion vacancies' levels were 0.6 eV from measured ones on average; formation energies were 0.5 eV off for Schottky and Frenkel pairs, nearly all in halides, and a like calculation of neutral oxygen vacancies was 0.8 eV off."}, "notes": ["Charges from +3 to −3 were calculated, in a supercell of 80 atoms whose images lie 9.6 Å apart. There, at one mean-value k-point, away from Γ, VASP relaxed 19 defect structures with PBEsol, and then, with r²SCAN, the best at each charge that the defect held. A relaxation stops, often at its first step in the second functional, once it is predicted to gain under 4 meV more in the first or 8 meV in the second, and that gain is counted. One that runs out of steps may have up to 50 meV left. The size correction (after Kumagai and Oba) uses a static permittivity of 8.8 to 9.5 by axis.", "The remaining notes are on the crystal's structure and ground state.", "The gap in r²SCAN is typically 20 to 30% too narrow, by our tests."], "caution": "Some of these results are doubtful; see the notes after them.", "structure": {"cell": {"a": 4.538, "c": 8.505}, "sites": [["Mg", "2a", 0, 0, 0], ["Ga", "4d", 0, 0.5, 0.25], ["Si", "2b", 0, 0, 0.5], ["N", "8i", 0.2211, 0.2211, 0.3793]], "relaxed_in": "r²SCAN", "starting_structure": "a calculated one from the Alexandria database"}, "values": {"host_band_gap_eV": 4.19, "stable_charges": [3, 2, 1, 0, -1], "transition_levels": [{"charges": "+3/+2", "above_valence_band_eV": 0.59, "below_conduction_band_eV": 3.61}, {"charges": "+2/+1", "above_valence_band_eV": 0.77, "below_conduction_band_eV": 3.42}, {"charges": "+1/0", "above_valence_band_eV": 3.25, "below_conduction_band_eV": 0.94}, {"charges": "0/-1", "above_valence_band_eV": 3.79, "below_conduction_band_eV": 0.4}], "formation_energy_with_fermi_level_at_valence_band_top_eV": {"+3": -1.14, "+2": -0.55, "+1": 0.22, "0": 3.47, "-1": 7.27, "-2": 11.89}, "formation_energy_with_fermi_level_in_mid_gap_eV": 2.32, "growth_for_these_energies": {"favours_the_defect": "most", "chemical_potentials_from_elements_at_0_K_eV": {"N": -1.31}, "in_equilibrium_with": ["the phases into which the crystal would decompose, in its place", "elemental Ga", "solid GaN from the Materials Project"]}, "opposite_growth": {"chemical_potentials_from_elements_at_0_K_eV": {"N": -1.03}, "in_equilibrium_with": ["the phases into which the crystal would decompose, in its place", "N₂ gas at 1000 K and 1 bar"], "adds_to_formation_energy_eV": 0.28}, "unpaired_electrons": {"+3": 0, "+2": 1, "+1": 0, "0": 1, "-1": 0}, "capture_of_a_carrier": {"charge_before": 0, "captures": "hole", "zero_phonon_line_eV": 3.25, "relaxation_energy_eV": 0.7, "mean_phonon_energy_meV": 62, "huang_rhys_factor": 11.3, "classical_barrier_to_nonradiative_capture_eV": 2.33, "emission_peak_if_radiative_eV": 2.55, "emission_width_at_300_K_eV": 0.54}}, "ground_state": {"method": "r²SCAN", "program": "our DFT code", "energy_above_hull_meV_per_atom": 29, "magnetic_order": "none"}, "notes_on_the_results": {"notes": ["Aligned by the mean electrostatic potential, HSE06's valence-band top lies 0.64 eV below r²SCAN's, and its conduction-band bottom 0.23 eV above r²SCAN's, whose gap is 3.32 eV with the supercell's settings. Unless it is said below, a deep level stays put while those edges move, so its depth changes by that edge's shift.", "At a charge of +3, its nearest Si (at first 1.75 Å away) moves about 0.45 Å outwards, its 2 nearest Ga (at first 1.95 Å away) move about 0.4 Å outwards, and its nearest Mg (at first 2.06 Å away) moves about 0.25 Å outwards. At a charge of +2, with one unpaired electron and 56% of the atoms' spin on two Ga and five N, its nearest Si (at first 1.75 Å away) moves about 0.25 Å outwards, its 2 nearest Ga (at first 1.95 Å away) move about 0.2 Å outwards, and its nearest Mg (at first 2.06 Å away) moves about 0.1 Å outwards. At a charge of +1, its nearest Si (at first 1.75 Å away) moves about 0.1 Å outwards, its 2 nearest Ga (at first 1.95 Å away) move by under 0.05 Å on average, and its nearest Mg (at first 2.06 Å away) moves by under 0.05 Å on average. At a charge of 0, with one unpaired electron and 36% of the atoms' spin on one Ga, its nearest Si (at first 1.75 Å away) moves by under 0.05 Å on average, its 2 nearest Ga (at first 1.95 Å away) move about 0.05 Å inwards, and its nearest Mg (at first 2.06 Å away) moves about 0.05 Å inwards. At a charge of −1, its nearest Si (at first 1.75 Å away) moves by under 0.05 Å on average, its 2 nearest Ga (at first 1.95 Å away) move about 0.15 Å inwards, and its nearest Mg (at first 2.06 Å away) moves about 0.15 Å inwards.", "These energies put the crystal 29 meV per atom above its competing phases of other formulas, which is within the functional's error, so it is taken as level with them, which narrows the chemical potentials' range or fixes them.", "At a charge of 0 the defect can capture a hole from the valence-band top, which frees 3.25 eV. The atoms then move, by 2.3 amu^½ Å in mass-weighted distance, and give 0.70 eV to phonons, so the emission peaks at 2.55 eV. Of that relaxation, 0.20 eV is the correction for the cell's size, mostly for the ions' polarisation beyond it. The motion and its forces are only those within the cell. By the forces that set off that motion, the phonons' mean energy is 62 meV, and so the Huang–Rhys factor is 11. That makes the band 0.49 eV wide at half its height in the cold, and 0.54 eV at 300 K. The two states' parabolas cross 2.3 eV up, which is the classical barrier to capture without light. Any error in HSE06's gap passes into these energies. Stiff modes rule the phonons' mean energy, so the Huang–Rhys factor is a lower bound. In our tests in GaN, this method's emission peaks were 0.15 to 0.9 eV too low.", "With the Fermi level at the valence-band top, the formation energy is 16.95 eV at a charge of −3. By these runs that charge is never stable, and in a larger cell the defect may not keep it.", "N₂ is taken as no richer than at 1000 K and 1 bar, and all else is at 0 K. With the Fermi level less than 0.38 eV above the valence-band top its energy is below zero, so it would form until it had pushed the Fermi level back.", "The size correction reaches 1.7 eV, so the energy at a charge of +3 is less sure. The level (+3/+2) lies inside r²SCAN's own valence band, and would leave the gap if it moved with that edge to HSE06's. The charge +2 is stable by only 0.09 eV, which is within this method's error, so it may not be stable at all. HSE06 often makes so wide a gap too narrow, by a few tenths of an eV or, in the widest, by over 2 eV, so levels may lie further from one edge or both than is given, and one just inside the true gap may be missed. The edges' error also passes into the formation energies of charged states, and of those with a shallow or localised carrier."]}, "run_times": {"this_property": ["Our DFT code, r²SCAN single point (8 atoms, 5×5×5 k-mesh): 7 s on 4 vCPUs (AMD EPYC).", "Our DFT code, HSE06 single point with band energies (8 atoms, 75 k-points, bands at 3 k-points): 24 s on 16 vCPUs (AMD EPYC).", "Our DFT code, r²SCAN single point with band energies (8 atoms, 245 k-points, bands at 4 k-points): 8 s on 4 vCPUs (AMD EPYC).", "Our DFT code, r²SCAN DFPT Γ-point phonons, permittivity and Born charges with their ground state (8 atoms, 5×5×5 k-mesh, further k-points of its own for the field's response): 4 s on one H100 GPU.", "pydefect, finite-size charge corrections, 24 runs: 2 to 3 s each on 4 vCPUs, summing to 63 s.", "Its runs, timed or not, include those on the perfect crystal, and any on an element, but not those behind its hull of competing phases."]}}